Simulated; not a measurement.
{"formula": "BaGa4Se7", "space_group": "Pc", "property": "orbital make-up of the electronic states", "method": {"name": "r²SCAN+rVV10, with Löwdin's projections of the states", "program": "our DFT code", "known_error": "In our tests on 61 crystals, our DFT code and VASP agreed within 0.05 eV on a centre and 1 point on a share nine times in ten, but another choice of orbitals often changes a share by 10 to 60% of itself, and typically moves a centre by 0.1 eV, or by 0.3 for an early metal's d and 0.7 for a metal's p."}, "notes": ["Our DFT code projects the states on free atoms' orbitals, made orthogonal by Löwdin's method, and our own script averages over energy, so counts and shares are approximate.", "A shell's centre is the mean energy of the middle 80% of its filled states, over all its element's atoms, and its marks are the means around their 10% and 90% points. Its count includes its share of the bonds, so a formally empty shell has one too.", "Energies are from the valence-band top, and states are counted down to −17 eV. A shell may have gaps between its marks, so its centre is a mean and needn't be a level. Weight in a distant band can pull a mark far out, and the centre too.", "The shares of the highest filled and the lowest empty state are means over any states that are degenerate with them. Those within 0.3 eV can differ, since a flatter band nearby can outweigh that state.", "The rest of the states lies in shells that aren't named, such as most elements' outer s, or in no orbital, as between the atoms. Most metals' empty p shells aren't projected on, so their neighbours' counts and shares take in part of that weight.", "The empty d shell of Ba is projected on for the shares, and not for the counts.", "The d shell of Ba is wide enough to take in part of the neighbours' states, so its weight in the filled states can be too high.", "These states are calculated without spin–orbit coupling, which would split Ba 5p and Se 4p.", "The remaining notes are on the crystal's structure and ground state.", "The gap in r²SCAN+rVV10 is typically 20 to 30% too narrow, by our tests."], "structure": {"cell": {"a": 7.648, "b": 6.523, "c": 14.711, "beta": 121.09}, "sites": [["Ba", "2a", 0, 0.1457, 0], ["Ga", "2a", 0.0737, 0.3431, 0.3194], ["Ga", "2a", 0.3287, 0.1359, 0.8219], ["Ga", "2a", 0.558, 0.3351, 0.3059], ["Ga", "2a", 0.5669, 0.4896, 0.0471], ["Se", "2a", 0.2387, 0.3928, 0.5048], ["Se", "2a", 0.2366, 0.481, 0.7373], ["Se", "2a", 0.4673, 0.0097, 0.2231], ["Se", "2a", 0.5622, 0.1339, 0.0082], ["Se", "2a", 0.7492, 0.4696, 0.7429], ["Se", "2a", 0.7826, 0.3514, 0.4929], ["Se", "2a", 0.9968, 0.0041, 0.7672]], "relaxed_in": "r²SCAN+rVV10", "starting_structure": "a measured one from the Crystallography Open Database"}, "values": {"filled_shells": {"Ba 5p": {"electrons_per_atom": 6.0, "centre_eV": -12.92, "lower_mark_eV": -13.2, "upper_mark_eV": -12.3}, "Ga 4s": {"electrons_per_atom": 1.0, "centre_eV": -6.92, "lower_mark_eV": -13.1, "upper_mark_eV": -4.0}, "Ga 4p": {"electrons_per_atom": 1.8, "centre_eV": null, "lower_mark_eV": null, "upper_mark_eV": -1.5}, "Se 4p": {"electrons_per_atom": 4.6, "centre_eV": -2.09, "lower_mark_eV": -5.2, "upper_mark_eV": -0.4}}, "shares_within_0.3_eV_of_the_valence_band_top_percent": {"Se 4p": 92, "Ba 5d": 3, "Ga 4p": 2, "the rest": 3}, "shares_within_0.3_eV_of_the_conduction_band_bottom_percent": {"Ga 4s": 37, "Se 4p": 25, "Ga 4p": 16, "Ba 5d": 3, "the rest": 19}, "shares_of_the_highest_filled_state_percent": {"Se 4p": 94, "Ba 5d": 1, "Ga 4p": 1, "the rest": 3}, "shares_of_the_lowest_empty_state_percent": {"Ga 4s": 41, "Se 4p": 22, "Ga 4p": 12, "the rest": 25}}, "ground_state": {"method": "r²SCAN+rVV10", "program": "our DFT code", "energy_above_hull_meV_per_atom": 2, "magnetic_order": "none"}, "notes_on_the_results": {"notes": ["Part of Ga 4p lies far down, among the s bands, which pull its lower mark down to −12.8 eV, and can pull its centre too, which comes out at −5.38 eV, so neither is given as a value.", "The highest energy at which Ba 5p holds most of the states is −12.82 eV, with no empty range between that and the next filled states."]}, "run_times": {"this_property": ["Our DFT code, r²SCAN+rVV10 single point with density of states, 2 runs (24 atoms, 48 k-points, 360-point k-mesh for the density of states): 3.8 to 4.0 min each on 16 vCPUs (AMD EPYC).", "Of these, the runs added for the analysis of the shells (methods run: r²SCAN+rVV10) used 61 vCPU-minutes.", "Of these, the runs added for the analysis of the band edges (methods run: r²SCAN+rVV10) used 63 vCPU-minutes.", "A calculation may also rest on runs that weren't added for it."]}}